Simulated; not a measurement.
{"formula": "TiCoRuAl", "space_group": "F-43m", "property": "band gap under pressure", "method": {"name": "r²SCAN, from cells of slightly less and more volume with the shape and atoms relaxed, at 0 K", "program": "dft", "known_error": "In our tests of r²SCAN on nine mostly stiff crystals without moments, the gap's dE/d ln V was on average 1.0 eV from the measured one and its dE/dP 7 meV per GPa, though a soft crystal's error per GPa can be many times that."}, "notes": ["The remaining notes are on the crystal's structure and ground state.", "In an intermetallic compound, boride, carbide or silicide of a transition metal, the gap in r²SCAN can be too wide as well as too narrow."], "caution": "Some of these results are doubtful; see the notes after them.", "values": {"gap_slope_with_pressure_meV_per_GPa": 2.3, "gap_slope_with_log_volume_eV": -0.49, "least_direct_gap_slope_with_log_volume_eV": -0.52, "hydrostatic_bulk_modulus_GPa": 216}, "structure": {"cell": {"a": 5.917}, "sites": [["Ti", "4a", 0, 0, 0], ["Co", "4c", 0.25, 0.25, 0.25], ["Ru", "4d", 0.75, 0.75, 0.75], ["Al", "4b", 0.5, 0.5, 0.5]], "relaxed_in": "r²SCAN", "starting_structure": "a calculated one, made by putting other elements into a structure from the Materials Project or the Crystallography Open Database and relaxing it with the learned potential PET-OMat"}, "ground_state": {"method": "r²SCAN", "program": "dft", "energy_above_hull_meV_per_atom": 0, "band_gap_eV": 0.15, "magnetic_order": "none"}, "notes_on_the_results": {"notes": ["With 1% less and more volume (steps of 0.01 in ln V), and the shape and atoms relaxed, the pressure changes by +2.20 and −2.11 GPa, which is a bulk modulus of 216 GPa.", "The r²SCAN gap changes by +5 meV when squeezed and by −5 meV when stretched, so dE/d ln V is −0.49 eV and dE/dP is 2.3 meV per GPa.", "The least direct gap changes by +5 meV when squeezed and by −5 meV when stretched, so its dE/d ln V is −0.52 eV and its dE/dP is 2.4 meV per GPa.", "A slope of under 1 eV in the volume is within the method's error, so even its sign is unsure."]}, "run_times": {"this_property": ["r²SCAN relaxation in a fixed cell, 3 runs (4 atoms, 9×9×9 k-mesh, 1 step): 6 to 7 s each on 4 vCPUs (AMD EPYC), summing to 19 s.", "r²SCAN single point with band energies, 3 runs (4 atoms, 432 k-points, bands at 97 k-points): 7 to 8 s each on 4 vCPUs (AMD EPYC), summing to 22 s.", "Together these used 2.7 vCPU-minutes."]}}